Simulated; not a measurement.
{"material": "amorphous Nd₀.₆Sc₀.₄O₁.₅ on GaN", "family": "amorphous insulators on GaN and silicon carbide", "design": {"channel": "GaN", "host": "Nd", "guest": "Sc", "share": 0.4, "nitrogen": 0}, "what": "one cell of amorphous Nd₀.₆Sc₀.₄O₁.₅", "formula": "Nd24Sc16O60", "method": "Quenched from the melt with the learned potential PET-MAD, which also gave the vibrations, and relaxed with its cell in r²SCAN (our DFT code). The gap with vibrations is from one snapshot, so its difference from the gap at rest is noisy. A gap is at Γ. It passes over one filled level for every 20 anions, and up to as many empty ones that are spread over fewer than ten atoms. The optical permittivity is from r²SCAN in VASP.", "check_against_measurements": {"summary": "Barriers for holes were compared with 18 photoemission values from three groups, mostly of simple oxides on GaN. A change of insulator within one group's values was 0.63 eV off, against 1.03 eV for predicting no change, but among the metal oxides alone it was hardly better than predicting no change. Barriers for electrons failed the same check (1.6 eV off, no better than no change), and oxynitrides, the interface's own dipole and the other properties are unchecked.", "properties": {"barrier for holes": {"bar": "missed, with an error in a change of 0.63 eV, where 0.5 was allowed and predicting no change gives 1.03", "least_change_taken_as_resolved": "0.65 eV"}}, "failed": {"barrier for electrons": "an error in a change of 1.63 eV, against a bar of 0.50 and 1.60 for predicting no change"}}, "known_limit": "Against 12 measured cases on GaN and SiC, ten of this method's conduction edges were within about 0.8 eV, as often high as low. MgO's was about 3 eV too low, and that of an oxide of Al and Ti 1.5 eV too high. So a change in the barrier for electrons between insulators was no better than predicting none. Where our DFT code holds a lanthanide's 4f shell in the core, it uses pslibrary's PAW files with an added f projector. That projector was set by agreement with VASP, so a repeat in VASP isn't wholly independent.", "caveats": ["The learned potential treated Nd as La. DFT has Nd with its 4f shell in the core, so the edges leave out any 4f levels.", "By our own rule, a cell is partly crystallised if its cations' strongest Bragg peak is over half a perfect crystal's. Glassy ones have 0.15 to 0.4 of it, and some lie between.", "The hybrid's gaps of these glasses can miss those of real films by about 2 eV either way. Silica's is 9.9 eV against a measured 8.9 (Afanas'ev and Stesmans, 2000), and MgO's barriers on GaN are 2.3 eV for holes and 0.1 for electrons, against a measured 1.2 and 2.8 (Supardan and colleagues, 2019)."], "quench_ps": 13.8, "partly_crystallised": false, "density_g_cm3": 5.712, "optical_permittivity_zz": 4.126, "gap_ev": {"r2scan": 3.964, "hse06": 4.951, "dielectric_dependent_pbe0": 5.628, "dielectric_dependent_pbe0_with_vibrations": 5.509}, "cations": {"Nd": {"anions_around": 6.75, "median_bond_angstrom": 2.436}, "Sc": {"anions_around": 5.188, "median_bond_angstrom": 2.052}}, "largest_force_left_ev_angstrom": 0.027, "structure_from_learned_potential": {"lattice_angstrom": [[11.639, 0.0, 0.0], [0.0, 11.639, 0.0], [0.0, 0.0, 11.639]], "sites_fractional": [["Sc", 0.4903, 0.5335, 0.9115], ["Sc", 0.7499, 0.5096, 0.8891], ["O", 0.0771, 0.0461, 0.0347], ["Nd", 0.4893, 0.8308, 0.2889], ["Nd", 0.5797, 0.4445, 0.359], ["O", 0.8718, 0.6014, 0.987], ["Sc", 0.5175, 0.9925, 0.9764], ["Nd", 0.5318, 0.8639, 0.6676], ["O", 0.0977, 0.5207, 0.8449], ["O", 0.2726, 0.44, 0.4836], ["Sc", 0.1189, 0.4424, 0.386], ["O", 0.881, 0.851, 0.0101], ["Sc", 0.3872, 0.1049, 0.7017], ["Nd", 0.1008, 0.2364, 0.166], ["O", 0.2953, 0.2227, 0.1004], ["O", 0.142, 0.0385, 0.5037], ["O", 0.9579, 0.9439, 0.7845], ["Sc", 0.0666, 0.359, 0.8746], ["O", 0.3349, 0.9919, 0.9956], ["O", 0.6403, 0.2866, 0.2004], ["Nd", 0.8843, 0.0495, 0.9569], ["Nd", 0.1435, 0.8846, 0.6412], ["Sc", 0.1974, 0.9508, 0.3619], ["O", 0.4385, 0.6405, 0.299], ["O", 0.4379, 0.243, 0.7966], ["O", 0.4659, 0.0359, 0.5648], ["O", 0.9276, 0.9234, 0.5306], ["O", 0.2062, 0.8101, 0.4629], ["Nd", 0.0539, 0.8486, 0.1145], ["O", 0.3839, 0.6614, 0.9735], ["Sc", 0.3224, 0.8115, 0.0445], ["O", 0.7359, 0.0818, 0.4014], ["Nd", 0.332, 0.2446, 0.3984], ["O", 0.6368, 0.5864, 0.9947], ["Nd", 0.3275, 0.5396, 0.1679], ["Nd", 0.3302, 0.6356, 0.4815], ["Sc", 0.0114, 0.5325, 0.6773], ["Sc", 0.3325, 0.061, 0.1586], ["O", 0.7151, 0.7608, 0.7331], ["Nd", 0.8116, 0.3591, 0.1372], ["O", 0.0539, 0.7017, 0.6888], ["O", 0.6829, 0.8668, 0.2533], ["Sc", 0.8533, 0.5189, 0.3857], ["Nd", 0.0357, 0.5496, 0.116], ["Nd", 0.245, 0.6568, 0.8192], ["Nd", 0.6851, 0.6058, 0.611], ["O", 0.3288, 0.7632, 0.6687], ["O", 0.1758, 0.4172, 0.2069], ["O", 0.4318, 0.4057, 0.0177], ["O", 0.3177, 0.2291, 0.5995], ["O", 0.6957, 0.987, 0.6116], ["O", 0.1848, 0.8447, 0.9203], ["O", 0.9198, 0.1639, 0.5766], ["O", 0.6363, 0.2378, 0.6562], ["O", 0.7376, 0.5283, 0.2499], ["O", 0.502, 0.0051, 0.8077], ["O", 0.8491, 0.5388, 0.7331], ["Nd", 0.4532, 0.3842, 0.6465], ["Nd", 0.7505, 0.8673, 0.4482], ["O", 0.0029, 0.5175, 0.5011], ["O", 0.6865, 0.0436, 0.9997], ["Sc", 0.4785, 0.274, 0.1452], ["O", 0.2286, 0.0415, 0.7388], ["O", 0.6113, 0.4834, 0.7775], ["O", 0.4168, 0.3808, 0.2646], ["O", 0.1687, 0.6077, 0.3447], ["Sc", 0.8561, 0.0241, 0.6644], ["Sc", 0.3467, 0.2704, 0.9383], ["O", 0.3691, 0.5056, 0.7852], ["O", 0.8214, 0.145, 0.7936], ["O", 0.011, 0.353, 0.7107], ["O", 0.821, 0.6746, 0.4607], ["O", 0.9568, 0.4333, 0.274], ["O", 0.0014, 0.3544, 0.0319], ["O", 0.5214, 0.2735, 0.458], ["O", 0.758, 0.3488, 0.9395], ["O", 0.4733, 0.1072, 0.2416], ["O", 0.9428, 0.7001, 0.2187], ["Nd", 0.6847, 0.0812, 0.2111], ["Nd", 0.7517, 0.7031, 0.1222], ["O", 0.2929, 0.8899, 0.2132], ["O", 0.0414, 0.918, 0.3041], ["O", 0.1003, 0.265, 0.4135], ["O", 0.1871, 0.2389, 0.8744], ["Nd", 0.0242, 0.7277, 0.4094], ["O", 0.5129, 0.5384, 0.5287], ["Nd", 0.1259, 0.2069, 0.6211], ["Nd", 0.8925, 0.7532, 0.8238], ["Sc", 0.1915, 0.0172, 0.9082], ["Nd", 0.9578, 0.0956, 0.3956], ["O", 0.5652, 0.7936, 0.482], ["O", 0.22, 0.1042, 0.2813], ["O", 0.4918, 0.1676, 0.0057], ["O", 0.1849, 0.6874, 0.0957], ["Nd", 0.634, 0.2069, 0.8596], ["O", 0.8796, 0.1625, 0.1867], ["O", 0.7504, 0.4343, 0.4922], ["Sc", 0.6082, 0.1294, 0.5246], ["Nd", 0.8176, 0.319, 0.6494], ["O", 0.4933, 0.8558, 0.0833]]}, "structure_after_r2scan": {"lattice_angstrom": [[11.534, 0.244, -0.023], [0.244, 11.566, 0.112], [-0.023, 0.112, 11.21]], "sites_fractional": [["Sc", 0.4901, 0.5438, 0.9144], ["Sc", 0.743, 0.5213, 0.8793], ["O", 0.0842, 0.0377, 0.0426], ["Nd", 0.4933, 0.832, 0.2868], ["Nd", 0.5731, 0.4447, 0.3508], ["O", 0.8664, 0.6163, 0.9644], ["Sc", 0.5365, 0.9899, 0.9778], ["Nd", 0.5239, 0.8643, 0.6783], ["O", 0.0891, 0.491, 0.8606], ["O", 0.2647, 0.4819, 0.5432], ["Sc", 0.1543, 0.4579, 0.4029], ["O", 0.8849, 0.8533, 0.0068], ["Sc", 0.3899, 0.114, 0.7197], ["Nd", 0.1136, 0.2549, 0.1904], ["O", 0.2949, 0.2337, 0.081], ["O", 0.1339, 0.0384, 0.4914], ["O", 0.972, 0.9499, 0.7831], ["Sc", 0.0343, 0.3319, 0.865], ["O", 0.3471, 0.9988, 0.9756], ["O", 0.6246, 0.2882, 0.2059], ["Nd", 0.8944, 0.0565, 0.975], ["Nd", 0.1474, 0.8834, 0.6489], ["Sc", 0.1971, 0.9464, 0.3505], ["O", 0.4506, 0.6367, 0.2991], ["O", 0.4379, 0.2505, 0.8267], ["O", 0.4655, 0.0467, 0.5692], ["O", 0.9284, 0.913, 0.5262], ["O", 0.2061, 0.8128, 0.4674], ["Nd", 0.0627, 0.8335, 0.1005], ["O", 0.3801, 0.6665, 0.9731], ["Sc", 0.3383, 0.8262, 0.0247], ["O", 0.735, 0.0713, 0.4063], ["Nd", 0.3589, 0.1977, 0.4104], ["O", 0.6333, 0.6013, 0.9912], ["Nd", 0.3159, 0.5608, 0.1728], ["Nd", 0.3432, 0.6525, 0.4908], ["Sc", 0.0135, 0.529, 0.6717], ["Sc", 0.345, 0.0641, 0.1465], ["O", 0.6992, 0.7552, 0.7322], ["Nd", 0.8045, 0.3433, 0.1431], ["O", 0.0539, 0.6981, 0.7054], ["O", 0.6861, 0.8654, 0.2571], ["Sc", 0.8593, 0.5253, 0.3635], ["Nd", 0.0208, 0.5308, 0.089], ["Nd", 0.2222, 0.6458, 0.8402], ["Nd", 0.68, 0.607, 0.5954], ["O", 0.3339, 0.7594, 0.6857], ["O", 0.172, 0.4355, 0.1939], ["O", 0.4287, 0.4246, 0.0295], ["O", 0.3235, 0.2382, 0.6083], ["O", 0.7045, 0.9872, 0.6305], ["O", 0.1908, 0.8508, 0.912], ["O", 0.9193, 0.1678, 0.5597], ["O", 0.6413, 0.2428, 0.6689], ["O", 0.7343, 0.529, 0.2338], ["O", 0.5228, 0.0184, 0.8068], ["O", 0.8448, 0.5299, 0.7168], ["Nd", 0.4444, 0.392, 0.6494], ["Nd", 0.7421, 0.8669, 0.4614], ["O", 0.0124, 0.5305, 0.4873], ["O", 0.6981, 0.0516, 0.9985], ["Sc", 0.4582, 0.2939, 0.139], ["O", 0.2347, 0.0405, 0.7269], ["O", 0.5979, 0.4969, 0.7706], ["O", 0.3949, 0.3717, 0.2813], ["O", 0.1967, 0.6171, 0.3414], ["Sc", 0.865, 0.0363, 0.668], ["Sc", 0.3118, 0.3286, 0.9142], ["O", 0.3452, 0.4788, 0.8148], ["O", 0.8429, 0.164, 0.8013], ["O", 0.0094, 0.3522, 0.686], ["O", 0.8226, 0.6808, 0.4556], ["O", 0.9508, 0.4069, 0.2661], ["O", 0.9874, 0.3268, 0.0336], ["O", 0.5329, 0.2719, 0.4625], ["O", 0.7483, 0.3601, 0.9414], ["O", 0.4597, 0.0411, 0.2921], ["O", 0.9438, 0.6752, 0.2214], ["Nd", 0.6638, 0.0818, 0.2129], ["Nd", 0.7506, 0.7069, 0.1201], ["O", 0.2908, 0.876, 0.1918], ["O", 0.042, 0.9075, 0.2916], ["O", 0.154, 0.2812, 0.4109], ["O", 0.1747, 0.2305, 0.8544], ["Nd", 0.0242, 0.7296, 0.4088], ["O", 0.5129, 0.5323, 0.5269], ["Nd", 0.129, 0.2049, 0.6056], ["Nd", 0.8829, 0.7656, 0.8152], ["Sc", 0.1898, 0.0301, 0.9039], ["Nd", 0.9414, 0.0716, 0.3834], ["O", 0.56, 0.7861, 0.4939], ["O", 0.2273, 0.1007, 0.2712], ["O", 0.5029, 0.1304, 0.0772], ["O", 0.1616, 0.6595, 0.0546], ["Nd", 0.642, 0.2123, 0.8676], ["O", 0.8633, 0.1441, 0.1868], ["O", 0.7519, 0.4421, 0.4754], ["Sc", 0.6152, 0.1281, 0.5377], ["Nd", 0.8171, 0.3264, 0.6335], ["O", 0.5109, 0.8486, 0.0745]]}, "run_times": ["r²SCAN and HSE06 on the channel's crystal in our DFT code (4 atoms): 11 s on 16 vCPUs (Intel Xeon).", "melt, quench and vibrations of the glass with PET-MAD, 6 runs (100 atoms): 854 to 1,808 s each on 4 vCPUs (AMD EPYC, Intel Xeon).", "r²SCAN relaxation of the glass in our DFT code, 6 runs (100 atoms): 264 to 701 s each on 16 vCPUs (AMD EPYC, Intel Xeon).", "levels of the glass in our DFT code, once with HSE06 and twice with dielectric-dependent PBE0, 6 runs (100 atoms): 231 to 474 s each on 16 vCPUs (AMD EPYC, Intel Xeon).", "melt and quench of the insulator on the channel with PET-MAD, 10 runs (277 atoms): 620 to 1,529 s each on 16 vCPUs (AMD EPYC, Intel Xeon).", "r²SCAN relaxation of the stack in our DFT code, 10 runs (367 atoms): 399 to 919 s each on 16 vCPUs (AMD EPYC, Intel Xeon)."]}